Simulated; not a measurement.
{"material": "amorphous Ga₂Si₂O₇ on monolayer WSe₂", "family": "amorphous insulators on monolayer channels", "design": {"channel": "WSe2", "host": "Ga", "guest": "Si", "share": 0.5, "nitrogen": 0}, "what": "one periodic stack of amorphous Ga₂Si₂O₇ and monolayer WSe₂, with two interfaces", "formula": "Ga26W12H8O95Se24Si26", "method": "A stack is periodic, with one perfect trigonal prismatic sheet of 12 formula units between the two faces of a film of the insulator. The film was melted and quenched alone by the learned potential PET-MAD, with every mass set to 25 u, and four hydrogens on each face, which extra anions balance (two H₂O in an oxide). Restraints kept it within 21 Å, the anions apart, and each hydrogen on an anion near its face. That potential, with D3's dispersion, laid the sheet on the film and set the stack's height. Then r²SCAN+rVV10 relaxed its atoms for up to about eight steps at Γ, and r²SCAN at one other k-point lined up the sheet and the film's middle by the potentials at their atoms. The insulator's edges are medians over 6 cells of the glass alone, which PET-MAD quenched and r²SCAN relaxed. They are from PBE0 with 1/ε∞ of exact exchange, in one snapshot of PET-MAD's zero-point and 300 K vibrations. The sheet is cut from the 2H crystal, as r²SCAN+rVV10 relaxes that. Its edges are the free sheet's in HSE06, each moved as spin–orbit coupling moves r²SCAN's. The code is our DFT code, but for the crystal, the spin–orbit shifts and the glass's ε∞, which are VASP's.", "check_against_measurements": {"summary": "This method failed its check, against 20 barriers for holes by photoemission on MoS₂ and WS₂ of one or more layers. A change of insulator was 1.31 eV off (root mean square), where 0.5 was allowed and predicting no change gives 1.28. The values were 1.0 eV off, and the worst, one each of TiO₂ and ZnO, 2.5 eV. Three changes of channel on silica were 0.95 eV off, against 0.57. Six conduction edges by internal photoemission were from 0.4 eV too low to 1.4 eV too high. These figures are from before hydrogen was tethered to the anions in the melt. The channel's gap, which the barrier for electrons subtracts, is unchecked, as are the density, the permittivity and the bonds.", "properties": {}}, "caveats": ["The barriers rest on the dipoles of the film's faces, which the potential and the assumed amount of hydrogen set, and the standard errors leave that out. The potential feels no long-range field, and nothing keeps a film unpolarised. So a stack's barriers are for the film's middle, between faces whose own can differ by 2 eV. An insulator that is grown on a sheet may meet it quite differently, and its screening of the sheet's gap isn't included.", "A stack has a gap if r²SCAN gives it over 0.3 eV at its one k-point. The others are averaged in, and the mean is unsound if they are the majority.", "By our own rule, a cell is partly crystallised if its cations' strongest Bragg peak is over half a perfect crystal's. Glassy ones have 0.15 to 0.4 of it, and some lie between.", "The hybrid's gaps of these glasses can miss those of real films by about 2 eV either way. Silica's is 9.9 eV against a measured 8.9 (Afanas'ev and Stesmans, 2000).", "The quick quench leaves defects in some films, such as molecules of water, or silicon with under four anions."], "against_photoemission": "This very pair wasn't compared. In the check's SiO₂ on multilayer WSe₂, the insulator's conduction edge over the channel's valence edge is 0.41 eV below one group's measured value. This design may miss by another amount.", "this_stack": {"electron_barrier_ev": 0.431, "hole_barrier_ev": 4.643, "r2scan_gap_at_one_k_point_ev": 1.854}, "mean_of_all_stacks": {"electron_barrier_ev": 0.275, "hole_barrier_ev": 4.8, "percent_with_a_gap": 100.0}, "partly_crystallised": false, "strongest_bragg_peak_of_the_cations": 0.187, "closest_pair_across_without_hydrogen": {"atoms": "Se–O", "angstrom": 3.0}, "hydrogens_on_no_anion": 0, "oxygens_with_two_or_more_hydrogens": 0, "silicons_with_under_four_anions": 0, "quench_ps": 14.4, "structure_from_learned_potential": {"lattice_angstrom": [[11.424, 0.0, 0.0], [-5.712, 9.894, 0.0], [0.0, 0.0, 27.556]], "sites_fractional": [["W", 0.1726, 0.6777, 0.0653], ["Se", 0.8391, 0.3428, 0.0053], ["Se", 0.84, 0.3432, 0.1259], ["W", 0.3398, 0.011, 0.0654], ["Se", 0.0059, 0.6772, 0.0052], ["Se", 0.0064, 0.6766, 0.1263], ["W", 0.1734, 0.1777, 0.0658], ["Se", 0.8399, 0.8441, 0.0064], ["Se", 0.8399, 0.8445, 0.1266], ["W", 0.3405, 0.5119, 0.0652], ["Se", 0.0078, 0.1774, 0.0062], ["Se", 0.0067, 0.179, 0.1259], ["W", 0.5059, 0.8438, 0.0659], ["Se", 0.1735, 0.5111, 0.0048], ["Se", 0.1737, 0.5116, 0.1257], ["W", 0.5072, 0.3434, 0.0653], ["Se", 0.1726, 0.0105, 0.0054], ["Se", 0.1735, 0.0116, 0.1259], ["W", 0.6737, 0.6769, 0.0662], ["Se", 0.3403, 0.3438, 0.0051], ["Se", 0.3405, 0.3457, 0.1251], ["W", 0.84, 0.0112, 0.0662], ["Se", 0.5085, 0.6781, 0.0055], ["Se", 0.5064, 0.6769, 0.1258], ["W", 0.6727, 0.1769, 0.0658], ["Se", 0.3401, 0.8443, 0.0051], ["Se", 0.3387, 0.8443, 0.1255], ["W", 0.8399, 0.5099, 0.0658], ["Se", 0.5067, 0.1769, 0.0049], ["Se", 0.5063, 0.1771, 0.126], ["W", 0.0063, 0.8434, 0.0662], ["Se", 0.6739, 0.5109, 0.0054], ["Se", 0.6727, 0.5092, 0.1261], ["W", 0.0066, 0.3444, 0.0655], ["Se", 0.6729, 0.01, 0.0058], ["Se", 0.6723, 0.0103, 0.1264], ["O", 0.7564, 0.4309, 0.5202], ["Si", 0.1584, 0.2287, 0.4438], ["Si", 0.6592, 0.641, 0.8115], ["Ga", 0.1839, 0.0814, 0.2488], ["O", 0.1847, 0.2515, 0.6337], ["O", 0.8067, 0.1377, 0.265], ["O", 0.1583, 0.5963, 0.7264], ["O", 0.4011, 0.5484, 0.4433], ["Ga", 0.9775, 0.2727, 0.3702], ["O", 0.8016, 0.2279, 0.5107], ["Ga", 0.7915, 0.3204, 0.7571], ["Si", 0.9234, 0.8108, 0.8524], ["O", 0.8349, 0.7752, 0.702], ["O", 0.1426, 0.9762, 0.7346], ["Si", 0.9215, 0.7959, 0.4516], ["O", 0.182, 0.3439, 0.7195], ["Si", 0.3817, 0.6938, 0.2665], ["O", 0.884, 0.8935, 0.8924], ["O", 0.3158, 0.1335, 0.5703], ["O", 0.889, 0.8933, 0.2948], ["O", 0.6603, 0.0525, 0.6458], ["O", 0.3518, 0.2181, 0.231], ["Si", 0.1617, 0.9208, 0.7869], ["Ga", 0.1068, 0.5739, 0.3289], ["O", 0.2713, 0.6804, 0.5632], ["Ga", 0.231, 0.5209, 0.5394], ["Si", 0.3994, 0.0762, 0.5415], ["Ga", 0.928, 0.0853, 0.2746], ["Si", 0.0225, 0.8373, 0.5981], ["O", 0.254, 0.511, 0.6441], ["O", 0.1131, 0.7608, 0.7792], ["O", 0.2482, 0.7601, 0.4632], ["O", 0.5729, 0.6501, 0.8573], ["O", 0.9485, 0.1077, 0.3449], ["O", 0.5069, 0.2887, 0.7527], ["O", 0.1623, 0.126, 0.4041], ["Si", 0.5532, 0.7768, 0.7565], ["Ga", 0.3164, 0.4884, 0.3864], ["Si", 0.7603, 0.2136, 0.6482], ["O", 0.3255, 0.0175, 0.4902], ["O", 0.2989, 0.9496, 0.3998], ["O", 0.0088, 0.3872, 0.3166], ["Si", 0.7173, 0.2817, 0.5412], ["O", 0.3593, 0.5435, 0.2598], ["O", 0.8651, 0.0385, 0.8221], ["O", 0.4235, 0.4388, 0.6762], ["O", 0.3169, 0.0301, 0.7972], ["Ga", 0.9786, 0.3065, 0.5011], ["O", 0.8233, 0.6345, 0.4601], ["O", 0.0743, 0.3639, 0.5605], ["Ga", 0.868, 0.9281, 0.3626], ["O", 0.6878, 0.9257, 0.75], ["O", 0.0476, 0.1049, 0.2293], ["O", 0.5524, 0.4167, 0.2695], ["O", 0.3938, 0.9876, 0.3138], ["O", 0.2948, 0.3375, 0.3391], ["O", 0.8686, 0.8954, 0.4688], ["O", 0.8213, 0.4103, 0.2399], ["O", 0.7554, 0.2883, 0.5989], ["Ga", 0.1426, 0.6025, 0.4333], ["O", 0.9972, 0.5706, 0.3917], ["Ga", 0.0062, 0.2436, 0.7118], ["O", 0.1412, 0.8007, 0.5955], ["O", 0.965, 0.6425, 0.6978], ["O", 0.8745, 0.1196, 0.9111], ["O", 0.0036, 0.8898, 0.5473], ["O", 0.3023, 0.3, 0.4701], ["O", 0.6402, 0.7164, 0.2839], ["Si", 0.045, 0.6298, 0.7439], ["Si", 0.5766, 0.7364, 0.3351], ["Ga", 0.7437, 0.4982, 0.2623], ["O", 0.6759, 0.5097, 0.8179], ["O", 0.9457, 0.0575, 0.7265], ["O", 0.6984, 0.5082, 0.6784], ["O", 0.4431, 0.2571, 0.8654], ["Ga", 0.991, 0.931, 0.7012], ["O", 0.9047, 0.4265, 0.8871], ["Ga", 0.9438, 0.999, 0.5225], ["O", 0.6547, 0.9017, 0.8807], ["O", 0.1766, 0.0685, 0.3145], ["O", 0.696, 0.3801, 0.4261], ["O", 0.8696, 0.2054, 0.7578], ["O", 0.4694, 0.7614, 0.7073], ["Si", 0.8317, 0.0447, 0.7667], ["O", 0.9237, 0.2429, 0.6535], ["Si", 0.2695, 0.392, 0.669], ["Ga", 0.4323, 0.4633, 0.2961], ["O", 0.5642, 0.4683, 0.483], ["O", 0.5732, 0.1234, 0.3894], ["Si", 0.8188, 0.9868, 0.8775], ["O", 0.5561, 0.1878, 0.5336], ["O", 0.7368, 0.3287, 0.3341], ["O", 0.8404, 0.2569, 0.4072], ["O", 0.0315, 0.1717, 0.482], ["O", 0.8054, 0.6682, 0.2303], ["O", 0.4025, 0.7225, 0.8989], ["O", 0.5847, 0.6533, 0.7627], ["O", 0.7408, 0.2889, 0.6947], ["Ga", 0.5064, 0.9388, 0.677], ["O", 0.4671, 0.7742, 0.3152], ["Si", 0.2844, 0.8069, 0.5901], ["Si", 0.7122, 0.274, 0.3898], ["O", 0.3992, 0.9526, 0.5709], ["O", 0.4533, 0.7942, 0.2205], ["Ga", 0.0241, 0.2241, 0.6012], ["Ga", 0.3936, 0.1028, 0.7369], ["Ga", 0.9367, 0.6732, 0.3617], ["Ga", 0.8303, 0.299, 0.2846], ["Si", 0.8356, 0.6494, 0.6744], ["Ga", 0.2377, 0.8511, 0.2915], ["O", 0.1829, 0.9139, 0.2371], ["O", 0.7932, 0.6244, 0.3187], ["Si", 0.5257, 0.7632, 0.8614], ["Si", 0.4168, 0.4576, 0.4845], ["O", 0.1344, 0.3333, 0.4089], ["O", 0.908, 0.0688, 0.5741], ["O", 0.4816, 0.7821, 0.8069], ["O", 0.929, 0.5012, 0.7766], ["Si", 0.2393, 0.8937, 0.4538], ["Si", 0.2572, 0.1802, 0.3548], ["O", 0.8092, 0.772, 0.8098], ["Ga", 0.8499, 0.502, 0.8407], ["O", 0.4031, 0.1942, 0.3637], ["Si", 0.4224, 0.0614, 0.3667], ["O", 0.9196, 0.8116, 0.3905], ["O", 0.23, 0.5867, 0.3761], ["Si", 0.7904, 0.737, 0.2786], ["O", 0.4798, 0.0108, 0.7289], ["Si", 0.7074, 0.4763, 0.4719], ["O", 0.3732, 0.4925, 0.5356], ["O", 0.489, 0.5761, 0.3517], ["Ga", 0.2541, 0.1284, 0.6299], ["O", 0.0786, 0.9677, 0.6391], ["O", 0.8873, 0.7078, 0.6192], ["Ga", 0.2899, 0.6531, 0.6823], ["Ga", 0.53, 0.3719, 0.6926], ["O", 0.0792, 0.8458, 0.4583], ["O", 0.34, 0.8107, 0.6465], ["O", 0.3894, 0.1795, 0.6749], ["Ga", 0.559, 0.3205, 0.8168], ["O", 0.9174, 0.6738, 0.869], ["O", 0.6867, 0.8411, 0.3713], ["O", 0.1108, 0.4795, 0.4819], ["O", 0.2348, 0.6837, 0.2752], ["O", 0.7159, 0.309, 0.8158], ["O", 0.0748, 0.7238, 0.3178], ["O", 0.0678, 0.9236, 0.8305], ["H", 0.3469, 0.2571, 0.2004], ["H", 0.5313, 0.8796, 0.2287], ["H", 0.0995, 0.8426, 0.2234], ["H", 0.4902, 0.3273, 0.2531], ["H", 0.3734, 0.1674, 0.8558], ["H", 0.9518, 0.4945, 0.9115], ["H", 0.8746, 0.1992, 0.8989], ["H", 0.3131, 0.6642, 0.8865]]}, "structure_after_r2scan": {"lattice_angstrom": [[11.424, 0.0, 0.0], [-5.712, 9.894, 0.0], [0.0, 0.0, 27.556]], "sites_fractional": [["W", 0.2215, 0.7542, 0.0666], ["Se", 0.8868, 0.4197, 0.006], ["Se", 0.8877, 0.4201, 0.1271], ["W", 0.3875, 0.0872, 0.0665], ["Se", 0.0542, 0.7538, 0.0061], ["Se", 0.054, 0.7529, 0.1272], ["W", 0.2196, 0.2537, 0.0665], ["Se", 0.8879, 0.9207, 0.0063], ["Se", 0.8863, 0.919, 0.1275], ["W", 0.3873, 0.5869, 0.0664], ["Se", 0.0536, 0.2536, 0.006], ["Se", 0.0537, 0.2545, 0.1276], ["W", 0.5543, 0.9202, 0.0666], ["Se", 0.2209, 0.5873, 0.0059], ["Se", 0.2211, 0.5872, 0.1273], ["W", 0.5537, 0.419, 0.0659], ["Se", 0.22, 0.0868, 0.006], ["Se", 0.2202, 0.0875, 0.1271], ["W", 0.7217, 0.7526, 0.0663], ["Se", 0.3866, 0.4198, 0.0056], ["Se", 0.3877, 0.4202, 0.1268], ["W", 0.8877, 0.087, 0.067], ["Se", 0.5552, 0.7536, 0.0061], ["Se", 0.5559, 0.7527, 0.1264], ["W", 0.7204, 0.2531, 0.0667], ["Se", 0.3879, 0.921, 0.0059], ["Se", 0.3879, 0.9214, 0.127], ["W", 0.8868, 0.5862, 0.0665], ["Se", 0.554, 0.2523, 0.0055], ["Se", 0.554, 0.2536, 0.1272], ["W", 0.0535, 0.9201, 0.0668], ["Se", 0.7209, 0.5861, 0.0052], ["Se", 0.719, 0.5842, 0.1265], ["W", 0.0545, 0.4205, 0.0666], ["Se", 0.7211, 0.0868, 0.0062], ["Se", 0.7207, 0.0866, 0.1276], ["O", 0.7453, 0.4181, 0.5216], ["Si", 0.1475, 0.2172, 0.4439], ["Si", 0.6075, 0.6062, 0.8161], ["Ga", 0.1704, 0.0799, 0.2505], ["O", 0.1708, 0.2286, 0.6371], ["O", 0.7926, 0.1265, 0.2689], ["O", 0.1223, 0.5605, 0.7117], ["O", 0.3979, 0.5308, 0.4373], ["Ga", 0.9685, 0.2623, 0.3714], ["O", 0.7905, 0.2144, 0.5123], ["Ga", 0.7601, 0.2901, 0.7587], ["Si", 0.8883, 0.7481, 0.8498], ["O", 0.7965, 0.7498, 0.694], ["O", 0.0957, 0.9272, 0.7334], ["Si", 0.9125, 0.7828, 0.4519], ["O", 0.1569, 0.326, 0.7214], ["Si", 0.368, 0.6773, 0.2632], ["O", 0.8536, 0.8358, 0.8887], ["O", 0.3045, 0.1127, 0.5748], ["O", 0.8843, 0.8888, 0.2972], ["O", 0.645, 0.0351, 0.6442], ["O", 0.3181, 0.2592, 0.2419], ["Si", 0.1294, 0.8755, 0.7829], ["Ga", 0.1015, 0.5662, 0.3277], ["O", 0.2592, 0.66, 0.5681], ["Ga", 0.2186, 0.5065, 0.5387], ["Si", 0.3882, 0.0599, 0.5433], ["Ga", 0.9122, 0.0723, 0.2771], ["Si", 0.0057, 0.8155, 0.5967], ["O", 0.2586, 0.4914, 0.6444], ["O", 0.1042, 0.7223, 0.7751], ["O", 0.2388, 0.744, 0.464], ["O", 0.5572, 0.6593, 0.8623], ["O", 0.9315, 0.0932, 0.3483], ["O", 0.519, 0.2573, 0.7546], ["O", 0.1522, 0.112, 0.4055], ["Si", 0.5291, 0.7662, 0.7601], ["Ga", 0.312, 0.4729, 0.3806], ["Si", 0.7461, 0.1961, 0.6476], ["O", 0.3118, 0.001, 0.4924], ["O", 0.2918, 0.9364, 0.4018], ["O", 0.0023, 0.3771, 0.3179], ["Si", 0.705, 0.2681, 0.5419], ["O", 0.3438, 0.527, 0.2555], ["O", 0.8627, 0.9976, 0.8172], ["O", 0.4003, 0.4003, 0.6885], ["O", 0.2843, 0.9889, 0.7925], ["Ga", 0.9668, 0.2925, 0.5006], ["O", 0.8126, 0.6223, 0.4614], ["O", 0.0662, 0.3471, 0.5601], ["Ga", 0.8518, 0.9124, 0.3646], ["O", 0.6717, 0.9036, 0.7485], ["O", 0.0304, 0.0953, 0.2309], ["O", 0.5633, 0.4218, 0.263], ["O", 0.3883, 0.9743, 0.316], ["O", 0.279, 0.3166, 0.3386], ["O", 0.8596, 0.8843, 0.4674], ["O", 0.8288, 0.4094, 0.2421], ["O", 0.7421, 0.2748, 0.5995], ["Ga", 0.1366, 0.5881, 0.4318], ["O", 0.9933, 0.5639, 0.3906], ["Ga", 0.9821, 0.2274, 0.713], ["O", 0.1314, 0.7896, 0.5915], ["O", 0.9256, 0.616, 0.7021], ["O", 0.9225, 0.0909, 0.9066], ["O", 0.9801, 0.8672, 0.5466], ["O", 0.2892, 0.2877, 0.4719], ["O", 0.6403, 0.712, 0.2782], ["Si", 0.0208, 0.5947, 0.7394], ["Si", 0.5657, 0.7117, 0.3294], ["Ga", 0.7552, 0.5054, 0.2585], ["O", 0.5612, 0.454, 0.825], ["O", 0.925, 0.0387, 0.7218], ["O", 0.6705, 0.4799, 0.6722], ["O", 0.4287, 0.1713, 0.8661], ["Ga", 0.9558, 0.902, 0.6977], ["O", 0.9521, 0.3849, 0.8783], ["Ga", 0.93, 0.9847, 0.522], ["O", 0.668, 0.9156, 0.8803], ["O", 0.169, 0.0518, 0.3154], ["O", 0.6869, 0.3671, 0.4279], ["O", 0.8449, 0.1778, 0.7604], ["O", 0.4453, 0.7451, 0.7098], ["Si", 0.8165, 0.0192, 0.7655], ["O", 0.9087, 0.226, 0.6528], ["Si", 0.2541, 0.3674, 0.6738], ["Ga", 0.403, 0.4234, 0.2861], ["O", 0.5539, 0.4546, 0.4838], ["O", 0.566, 0.1115, 0.3917], ["Si", 0.8266, 0.9589, 0.8749], ["O", 0.5434, 0.1746, 0.5345], ["O", 0.7308, 0.3171, 0.3366], ["O", 0.8352, 0.249, 0.4105], ["O", 0.0191, 0.1583, 0.4817], ["O", 0.822, 0.6768, 0.2294], ["O", 0.4151, 0.7647, 0.9049], ["O", 0.5434, 0.6343, 0.7675], ["O", 0.7277, 0.2704, 0.6946], ["Ga", 0.4947, 0.9202, 0.6774], ["O", 0.4571, 0.7533, 0.3117], ["Si", 0.2735, 0.7927, 0.5904], ["Si", 0.7049, 0.262, 0.3919], ["O", 0.3925, 0.9354, 0.5706], ["O", 0.4324, 0.7825, 0.2181], ["Ga", 0.0162, 0.2097, 0.6021], ["Ga", 0.3877, 0.0751, 0.7397], ["Ga", 0.9332, 0.6675, 0.3604], ["Ga", 0.8238, 0.2913, 0.2865], ["Si", 0.8067, 0.623, 0.6715], ["Ga", 0.2333, 0.8452, 0.2895], ["O", 0.1978, 0.9306, 0.2367], ["O", 0.791, 0.6208, 0.3172], ["Si", 0.5262, 0.7828, 0.8651], ["Si", 0.4079, 0.4466, 0.4821], ["O", 0.1255, 0.3219, 0.4091], ["O", 0.8994, 0.0557, 0.5742], ["O", 0.4743, 0.7949, 0.8105], ["O", 0.9203, 0.4633, 0.774], ["Si", 0.2297, 0.8781, 0.4551], ["Si", 0.2464, 0.1633, 0.3562], ["O", 0.7708, 0.7002, 0.8083], ["Ga", 0.8751, 0.4609, 0.8431], ["O", 0.393, 0.1793, 0.3659], ["Si", 0.4154, 0.048, 0.3685], ["O", 0.9133, 0.8011, 0.3912], ["O", 0.2234, 0.5722, 0.3748], ["Si", 0.7919, 0.7357, 0.2772], ["O", 0.4884, 0.9991, 0.7312], ["Si", 0.6976, 0.4642, 0.473], ["O", 0.3675, 0.4917, 0.5317], ["O", 0.4761, 0.5491, 0.3419], ["Ga", 0.2355, 0.1015, 0.6339], ["O", 0.0583, 0.9431, 0.6382], ["O", 0.8755, 0.6808, 0.6176], ["Ga", 0.277, 0.6335, 0.6788], ["Ga", 0.5161, 0.3406, 0.6963], ["O", 0.0696, 0.8305, 0.4593], ["O", 0.3231, 0.7989, 0.648], ["O", 0.3694, 0.147, 0.6794], ["Ga", 0.5383, 0.2893, 0.823], ["O", 0.888, 0.6138, 0.8684], ["O", 0.6703, 0.8091, 0.3693], ["O", 0.0986, 0.467, 0.4821], ["O", 0.2242, 0.6727, 0.2738], ["O", 0.7117, 0.3086, 0.8205], ["O", 0.0724, 0.72, 0.3175], ["O", 0.0334, 0.861, 0.8282], ["H", 0.3103, 0.2924, 0.2103], ["H", 0.5264, 0.8502, 0.2217], ["H", 0.1508, 0.8742, 0.2089], ["H", 0.5214, 0.3374, 0.2452], ["H", 0.3626, 0.0897, 0.8497], ["H", 0.9937, 0.435, 0.9076], ["H", 0.9294, 0.1763, 0.8977], ["H", 0.3214, 0.7151, 0.8961]]}, "definitions": "The barrier for holes is the channel's valence edge less the insulator's, and that for electrons is the insulator's conduction edge less the channel's. By our own rule, the glass's valence edge passes over one filled level for every 20 anions, which in oxides usually puts it 0.2 to 0.7 eV under the highest, and with nitrogen can put it further. Its conduction edge passes over up to as many empty levels that are spread over fewer than ten atoms.", "run_times": ["r²SCAN and HSE06 on the channel in our DFT code, 2 runs (3 to 12 atoms): 24 to 45 s each on 16 vCPUs (AMD EPYC, Intel Xeon).", "melt, quench and vibrations of the glass with PET-MAD, 6 runs (121 atoms): 2,472 to 2,570 s each on 4 vCPUs (AMD EPYC).", "r²SCAN relaxation of the glass in our DFT code, 6 runs (121 atoms): 271 to 536 s each on 16 vCPUs (AMD EPYC, Intel Xeon).", "levels of the glass in our DFT code, once with HSE06 and twice with dielectric-dependent PBE0, 6 runs (121 atoms): 306 to 722 s each on 16 vCPUs (AMD EPYC).", "melt and quench of the film with PET-MAD, 16 runs (155 atoms): 1,133 to 2,859 s each on 4 vCPUs (AMD EPYC, Intel Xeon).", "relaxation of the sheet on the film with PET-MAD and D3, 16 runs (191 atoms): 289 to 915 s each on 4 vCPUs (AMD EPYC, Intel Xeon).", "r²SCAN+rVV10 relaxation of the stack in our DFT code, 16 runs (191 atoms): 80 to 355 s each on 16 vCPUs (AMD EPYC, Intel Xeon)."]}